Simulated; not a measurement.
{"formula": "CoGa2O4", "space_group": "Imma", "property": "relaxed structure and ground state", "method": {"name": "vdW-DF3-opt2", "program": "VASP 6.6.1", "in_general": "The crystal is relaxed with density functional theory in VASP, a plane-wave PAW code, using vdW-DF3-opt2, a nonlocal van der Waals functional, with spin. DFT starts from a learned potential's guess (PET-MAD or PET-OMat) where that lies near the starting structure, and from the starting structure too where the guess goes far. A few collinear magnetic orders are tried wherever a moment survives, and the relaxation keeps the starting symmetry unless such an order lowers it. All this is at 0 K, for perfectly ordered crystals, without zero-point energy, spin–orbit coupling or a Hubbard U. VASP gives the energies, forces and stresses, and our own optimiser moves the atoms and the cell, with the stress corrected for the finite cutoff.", "caveats": ["This functional's exchange is a GGA's, which makes a magnetic insulator's gap far too narrow, or closes it. In our test rev-vdW-DF2 gave NiCl₂ 1.0 eV, where HSE06 gave 4.2.", "The ground state's runs didn't search the filling of the open d or f shell, so a state of lower energy, perhaps with a gap, may have been missed.", "The real crystal is a cubic spinel with somewhat over half its Co on octahedral sites, mixed with Ga, and the rest on tetrahedral ones. This is an ordered model with all of it on octahedral sites, in Imma, whose a and b axes lie at 45° to the cube's."]}, "notes": ["This functional's exchange is a GGA's, which makes a magnetic insulator's gap far too narrow, or closes it. In our test rev-vdW-DF2 gave NiCl₂ 1.0 eV, where HSE06 gave 4.2."], "structure": {"cell": {"a": 5.729, "b": 5.979, "c": 8.457}, "sites": [["Co", "4c", 0.25, 0.25, 0.25], ["Ga", "4a", 0, 0, 0], ["Ga", "4e", 0, 0.25, 0.6349], ["O", "8h", 0, 0.0057, 0.2352], ["O", "8i", 0.2363, 0.25, 1.001]], "relaxed_in": "vdW-DF3-opt2", "starting_structure": "a calculated one from the Alexandria database", "before_relaxation": {"space_group": "Imma", "cell": {"a": 5.86, "b": 6.003, "c": 8.452}, "sites": [["Co", "4c", 0.25, 0.25, 0.25], ["Ga", "4a", 0, 0, 0], ["Ga", "4e", 0, 0.25, 0.6348], ["O", "8h", 0, 0.0065, 0.2361], ["O", "8i", 0.2352, 0.25, 0.9984]]}}, "values": {"volume_Å3_per_atom": 10.35, "density_g_per_cm3": 6.02, "formation_energy_eV_per_atom": -1.646, "band_gap_eV": 0.0, "magnetic_order": "antiferromagnetic", "net_spin_moment_μB_per_formula_unit": 0.0, "largest_atomic_spin_moment_μB": 2.44}, "notes_on_the_results": {"notes": ["Relaxed CoGa₂O₄: space group Imma, 14 atoms in the primitive cell, 10.35 Å³ per atom, 6.02 g/cm³", "Neighbours: Co has 6 O (4 at 2.05 and 2 at 2.11 Å) [CoO₆ octahedron, angles 85 to 95°]. Ga1 has 6 O (2 at 1.99 and 4 at 2.02 Å) [GaO₆ octahedron, angles 84 to 96°]. Ga2 has 4 O (2 at 1.88 and 2 at 1.90 Å) [GaO₄ tetrahedron]. O1 has 2 Ga at 1.88 and 1.99 Å and 2 Co at 2.05 Å. O2 has 3 Ga (1 at 1.90 and 2 at 2.02 Å) and 1 Co at 2.11 Å. The shortest Co–Co distance is 2.86 Å, Co–Ga 2.96 Å and Ga–Ga 2.99 Å.", "Formation energy: −1.646 eV per atom, from ferromagnetic hcp Co (space group P6_3/mmc), α-Ga (space group Cmce) and O₂ molecules.", "Magnetism: antiferromagnetic, with no net moment. Spins are parallel out to 2.86 Å, and opposed in half of the Co–Co pairs at 5.18 Å and in none at 5.73 Å. The spins form alternating (011) layers, 4.9 Å apart. The moments within atomic spheres, whose radii are about 0.4 of each atom's shortest bond and so grow with it, are Co ±2.44, O1 ±0.12, O2 ±0.04 μB.", "This is the lowest state found from nine collinear starts. On the structure relaxed from parallel spins, rougher runs with fewer k-points give the states these energies in meV per Co, by the share of Co–Co pairs that are opposed: this order (none at 2.87 Å, half at 5.18 Å and all at 5.98 Å), −15.6; none at 2.87 Å, all at 5.18 Å and none at 5.98 Å, −13.3; parallel, 0; half at 2.87 Å, half at 5.18 Å and all at 5.98 Å, +29; all at 2.87 Å, none at 5.18 Å and none at 5.98 Å, +43. With each relaxed and with the full k-points, this state lies 16.5 meV per Co below parallel spins. The list leaves out further states, from +35 up.", "Band gap (vdW-DF3-opt2): none, or under 0.05 eV, as the valence and conduction bands touch or nearly do. The density of states at the Fermi level, averaged over about 0.1 eV, is 0.42 per eV per atom."]}, "run_times": {"this_calculation": ["The learned potential PET-OMat, first guess at the structure, which DFT may not use (14 atoms): 7 s on 4 vCPUs (AMD EPYC).", "VASP, vdW-DF3-opt2 single point, 7 runs (14 atoms): from 73 s (45 k-points, spin-polarised, light settings) to 6.4 min (7×7×7 k-mesh, spin-polarised) on 16 vCPUs, summing to 21 min.", "VASP, vdW-DF3-opt2 single point, 9 runs (28 atoms, spin-polarised): from 4.8 min (64 k-points, light settings) to 25 min (192 k-points) on 32 vCPUs, summing to 81 min.", "The learned potential PET-OMat, finite-difference Hessian to precondition DFT's relaxation, 5 runs: from 11 s (14 atoms) to 15 s (28 atoms) on 4 vCPUs (AMD EPYC), summing to 61 s.", "VASP, vdW-DF3-opt2 relaxation, 3 runs (14 atoms): from 9.4 min (144 k-points, 5 steps) to 15 min (7×7×7 k-mesh, 3 steps) on 16 vCPUs, summing to 37 min.", "VASP, vdW-DF3-opt2 relaxation, 2 runs (28 atoms, spin-polarised): 34 min (72 k-points, 5 steps) and 52 min (192 k-points, 3 steps) on 32 vCPUs (AMD EPYC).", "VASP, vdW-DF3-opt2 single point with band energies (28 atoms, 192 k-points, bands at 149 k-points, spin-polarised): 41 min on 32 vCPUs (AMD EPYC).", "Together these used 126 vCPU-hours."]}}